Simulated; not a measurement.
{"property": "hyperfine couplings of a paramagnetic defect, as ESR and ENDOR would see them", "host": "monoclinic HfO₂", "formula": "HfO2", "defect": "N on a site of O next to N on a site of O", "symbol": "N_O–N_O", "charge": -1, "spin_S": "1/2", "lies_on": "site 1 of O's 2 kinds (4 Hf at a mean 2.20 Å in the crystal) and site 1 of O's 2 kinds (4 Hf at a mean 2.20 Å in the crystal)", "method": "Every coupling is calculated by DFT, and not measured, in the plane-wave PAW program VASP 6.6.1 (a patched build), with the tensors as in Szász, Hornos, Marsman and Gali (Phys. Rev. B 88, 075202). Each is under its method's name: the screened hybrid HSE06; DD-PBE0, an unscreened hybrid with a share of 1/ε∞ = 0.22 of exact exchange (with ε∞ from r²SCAN in our DFT code); the meta-GGA r²SCAN; or the GGA PBEsol. With less exact exchange a trapped carrier tends to spread further. The cell has 144 sites, on r²SCAN's lattice from our DFT code, with the Γ point alone, a cutoff of 400 eV and the PAW files Hf_sv, N and O. The starting structure and the spin came from an earlier search over sites, shapes and spins, in r²SCAN and HSE06 in our DFT code. HSE06 relaxed it at that spin, aiming at forces under 0.05 eV/Å. Each method was then made self-consistent at that one structure and spin, from HSE06's orbitals. The contact term includes VASP's perturbative term for the core's polarisation at N and O, which VASP finds with a GGA's potential in every method. It leaves out the frozen core's polarisation at Hf. No quadrupole coupling is given for Hf, as the field gradient there depends too much on the PAW file or on spin–orbit coupling. The calculation is scalar-relativistic, with no spin–orbit coupling, and so has no g shift and no orbital term. It has no vibrations either. Nuclear spins, moments and abundances are from EasySpin's table, after Stone (IAEA INDC(NDS)-0658 and 0650).", "lab_check": "For nuclei other than transition-metal guests' own, the method passed its check against 73 measured couplings of 45 centres: HSE06's median error in a coupling's size was 7%, with 65 within 30%. DD-PBE0's was 7%, r²SCAN's 10% and PBEsol's 19%. HSE06's median error in 16 measured quadrupole couplings' sizes was 8%, and 58 of 71 centres had the point group of their source's model. Signs weren't checked, and many of the measured values were read from abstracts or from others' tables. Another 8 measured centres have no finished calculation.", "known_error": "In tests in HSE06 on a few centres, the largest coupling of the atom with the most spin changed by up to 7% in a cell twice as large (5 centres, in SiC, AlN, Si₃N₄ and HfO₂), by up to 3% with a higher cutoff and finer grids (9 centres), and by under 1% when relaxed further (10). In the first two of those tests, weaker couplings changed by up to 11% and 6%. All of those were at the Γ point. For five more centres in smaller cells of InGaZnO₄, In₂O₃ and ZnO, three of them at a mean-value point, the higher cutoff and finer grids changed none by over 4%. In narrower gaps the spin reaches further, and the errors are larger: for Se⁺ in Si, in PBEsol, 512 sites on a mesh changed the nearest Si's coupling by about 20%, and a weaker one by over a factor of two. Each PAW file was tested on a few small radicals or free ions, against all-electron X2C in PySCF in the same functional, with the coupling's operator by our own code. Each isotope below has VASP's error in a for the worst test with s-like spin, and for the worst with pure p or d spin, whose a comes from polarisation alone, where there was such a test. Those errors are percentages of the all-electron HSE06 value, and a positive one lies on the side away from zero. With p or d spin, much of r²SCAN's and PBEsol's difference from HSE06 in a is this error in the core's treatment, so b and the atoms' spins compare the functionals more fairly. The field gradients weren't tested in that way. Quadrupole couplings of B, Zn, Ga, Ge and In may be somewhat off. Searching 61 defects again, with three times the random moves, found a lower state at 7 of their 183 stable charges (4%).", "definitions": "Couplings are for H = S·A·I, with the state's whole spin S, and include the sign of the isotope's magnetic moment. The isotropic part a is the contact term. The axial part b is half of the dipolar principal value of largest size, so an axial tensor has a + 2b along its axis and a − b across it. At g = 2, 28.0 MHz splits a line by 1 mT. Vzz is the electric field gradient's principal value of largest size, and η is |Vxx − Vyy|/|Vzz|. In the methods other than HSE06, b and Vzz are from the principal values whose axes lie nearest to HSE06's. An atom's spin is the net spin, in electrons, of all the space that is nearer to it than to any other atom, so a vacancy's is shared among its neighbours. The parts by angular momentum are those within its PAW sphere, which misses much of a diffuse orbital and can take in some of a neighbour's. Places are in Å from the defect's middle. They and the axes are in the Cartesian frame of the primitive cell below. A small v is a vacancy.", "notes": ["In the search this charge was never the lowest, at any Fermi level in the gap, so it would be seen only out of equilibrium, as after light or irradiation."], "structure_in_HSE06": {"in_words": "One N lies on a 4-fold site of O, with 4 Hf at 2.11 to 2.25 Å, 1 N at 2.46 Å and 3 O at 2.60 to 2.71 Å. One N lies on a 4-fold site of O, with 4 Hf at 2.11 to 2.25 Å, 1 N at 2.46 Å and 3 O at 2.60 to 2.71 Å. Those two atoms are 2.46 Å apart.", "atoms_as_element_x_y_z_spin": ["N 0.26 -1.19 0.12 0.43", "N -0.26 1.19 -0.12 0.43", "Hf 0.90 0.22 1.55 0.00", "Hf -0.90 -0.22 -1.55 0.00", "Hf -1.32 -2.33 1.08 0.01", "Hf 1.32 2.33 -1.08 0.01", "Hf 1.31 -2.75 -1.09 0.01", "Hf -1.31 2.75 1.09 0.01", "O -2.11 -1.71 -0.81 0.00", "O 2.11 1.71 0.81 0.00", "O 0.21 1.33 -2.77 0.00", "O -0.21 -1.33 2.77 0.00", "O 0.68 -1.34 -2.56 0.00", "O -0.68 1.34 2.56 0.00", "O 0.24 3.91 0.11 0.02", "O -0.24 -3.91 -0.11 0.02", "O -2.64 0.87 -1.82 0.00", "O 2.64 -0.87 1.83 0.00", "O -2.07 3.44 -0.80 0.01", "O 2.07 -3.45 0.80 0.01"]}, "spin_on_all_atoms_by_element": {"HSE06": {"Hf": 0.04, "N": 0.85, "O": 0.1}, "DD-PBE0": {"Hf": 0.05, "N": 0.85, "O": 0.11}, "r²SCAN": {"Hf": 0.05, "N": 0.83, "O": 0.13}, "PBEsol": {"Hf": 0.07, "N": 0.78, "O": 0.16}}, "isotopes": {"¹⁴N": {"I": "1", "γ/2π_MHz/T": 3.078, "Q_barn": 0.02044, "natural_abundance_percent": 99.632, "tests_on_radicals": {"with s-like spin": {"all_electron_a_in_HSE06_MHz": 127, "VASP's_error_percent": {"HSE06": 2, "r²SCAN": 13, "PBEsol": 5}}, "with pure p spin": {"all_electron_a_in_HSE06_MHz": 26.2, "VASP's_error_percent": {"HSE06": 6, "r²SCAN": 67, "PBEsol": 22}}, "VASP's_error_in_b_in_HSE06_percent": 3}}, "¹⁷⁷Hf": {"I": "7/2", "γ/2π_MHz/T": 1.728, "Q_barn": 3.37, "natural_abundance_percent": 18.6, "tests_on_radicals": {"with pure d spin": "none", "with s-like spin": {"all_electron_a_in_HSE06_MHz": 511, "VASP's_error_percent": {"HSE06": 10, "r²SCAN": 10, "PBEsol": 12}}, "VASP's_error_in_b_in_HSE06_percent": -7}}, "¹⁷O": {"I": "5/2", "γ/2π_MHz/T": -5.774, "Q_barn": -0.0256, "natural_abundance_percent": 0.038, "tests_on_radicals": {"with s-like spin": {"all_electron_a_in_HSE06_MHz": -275, "VASP's_error_percent": {"HSE06": 3, "r²SCAN": 15, "PBEsol": 6}}, "with pure p spin": {"all_electron_a_in_HSE06_MHz": -58.8, "VASP's_error_percent": {"HSE06": 5, "r²SCAN": 69, "PBEsol": 19}}, "VASP's_error_in_b_in_HSE06_percent": 2}}}, "about_the_shells": "No symmetry was imposed on the runs. The approximate point group has those of the crystal's operations that keep the nearby atoms within 0.07 Å (0.2 Å in a flexible network, if its bonds match), and the main spins and their couplings within 15%, in HSE06 or on a mesh if one was run. Spins and tensors are averaged over it, since the supercell and its k-point often have less symmetry than the defect. Where they split like nuclei by more than that, the group found is too low. A shell is the nuclei of one element that lie about as far from the defect's middle and whose principal values match within about 5% of the largest, by symmetry or by chance. Its values are their mean, and its place, neighbours and axis are those of one of them. Only the defect's own atoms, those with the most spin and the most strongly coupled are given, and none that lies nearly as close to the defect's image in the next cell. The values are for one frozen structure, whose spin can be gathered on fewer atoms than ESR finds. A real centre that hops or tunnels between like distortions shows their average, and one on another of the host's sites may differ.", "approximate_point_group": "Ci", "shells": [{"nucleus": "¹⁴N", "count": 2, "role": "the defect's own and the one with the most spin in HSE06", "place_Å": "0.26 -1.19 0.12", "neighbours": "4 Hf at 2.11 to 2.25 Å", "spin_on_each_atom": {"HSE06": 0.427, "DD-PBE0": 0.424, "r²SCAN": 0.414, "PBEsol": 0.387}, "spin_in_its_sphere_in_HSE06": {"s": 0.012, "p": 0.287}, "isotropic_a_MHz": {"HSE06": 19.0, "DD-PBE0": 18.1, "r²SCAN": 29.1, "PBEsol": 14.1}, "core's_part_of_a_in_HSE06_MHz": -20.9, "axial_b_MHz": {"HSE06": 20.6, "DD-PBE0": 20.4, "r²SCAN": 20.3, "PBEsol": 18.0}, "principal_values_in_HSE06_MHz": [60.2, -1.77, -1.45], "axis_of_b_in_HSE06": "-0.28 0.91 -0.32", "quadrupole_coupling_eQVzz/h_MHz": {"HSE06": 3.69, "DD-PBE0": 3.67, "r²SCAN": 3.55, "PBEsol": 3.32}, "η_in_HSE06": 0.15}, {"nucleus": "¹⁷⁷Hf", "count": 2, "place_Å": "0.90 0.22 1.55", "from_the_nearest_atom_with_the_most_spin_Å": 2.11, "neighbours": "5 O at 2.05 to 2.26 Å and 2 N at 2.11 to 2.25 Å", "spin_on_each_atom": {"HSE06": 0.001, "DD-PBE0": 0.002, "r²SCAN": 0.003, "PBEsol": 0.008}, "spin_in_its_sphere_in_HSE06": {"s": -0.001, "p": 0.001, "d": 0.003}, "isotropic_a_MHz": {"HSE06": -24.6, "DD-PBE0": -23.7, "r²SCAN": -19.9, "PBEsol": -15.9}, "axial_b_MHz": {"HSE06": 2.71, "DD-PBE0": 2.73, "r²SCAN": 2.69, "PBEsol": 2.82}, "principal_values_in_HSE06_MHz": [-27.8, -26.7, -19.2], "axis_of_b_in_HSE06": "-0.45 0.80 -0.39"}, {"nucleus": "¹⁷⁷Hf", "count": 2, "place_Å": "1.31 -2.75 -1.09", "from_the_nearest_atom_with_the_most_spin_Å": 2.23, "neighbours": "6 O at 2.06 to 2.27 Å and 1 N at 2.23 Å", "spin_on_each_atom": {"HSE06": 0.011, "DD-PBE0": 0.011, "r²SCAN": 0.01, "PBEsol": 0.012}, "spin_in_its_sphere_in_HSE06": {"p": 0.002, "d": 0.007}, "isotropic_a_MHz": {"HSE06": 19.6, "DD-PBE0": 19.6, "r²SCAN": 17.5, "PBEsol": 16.8}, "axial_b_MHz": {"HSE06": 3.39, "DD-PBE0": 3.39, "r²SCAN": 3.26, "PBEsol": 3.3}, "principal_values_in_HSE06_MHz": [26.4, 16.3, 16.2], "axis_of_b_in_HSE06": "-0.36 0.75 0.55"}, {"nucleus": "¹⁷⁷Hf", "count": 2, "place_Å": "1.32 2.33 -1.08", "from_the_nearest_atom_with_the_most_spin_Å": 2.17, "neighbours": "6 O at 2.04 to 2.26 Å and 1 N at 2.17 Å", "spin_on_each_atom": {"HSE06": 0.008, "DD-PBE0": 0.008, "r²SCAN": 0.008, "PBEsol": 0.011}, "spin_in_its_sphere_in_HSE06": {"p": 0.001, "d": 0.004}, "isotropic_a_MHz": {"HSE06": 11.4, "DD-PBE0": 11.6, "r²SCAN": 10.1, "PBEsol": 12.2}, "axial_b_MHz": {"HSE06": 2.19, "DD-PBE0": 2.2, "r²SCAN": 2.13, "PBEsol": 2.17}, "principal_values_in_HSE06_MHz": [15.7, 9.55, 8.81], "axis_of_b_in_HSE06": "0.94 0.17 -0.30"}, {"nucleus": "¹⁷O", "count": 2, "place_Å": "0.24 3.91 0.11", "from_the_nearest_atom_with_the_most_spin_Å": 2.78, "neighbours": "4 Hf at 2.14 to 2.26 Å", "spin_on_each_atom": {"HSE06": 0.016, "DD-PBE0": 0.016, "r²SCAN": 0.017, "PBEsol": 0.02}, "spin_in_its_sphere_in_HSE06": {"s": 0.001, "p": 0.012}, "isotropic_a_MHz": {"HSE06": -4.31, "DD-PBE0": -4.21, "r²SCAN": -5.26, "PBEsol": -3.29}, "core's_part_of_a_in_HSE06_MHz": 2.03, "axial_b_MHz": {"HSE06": -2.69, "DD-PBE0": -2.73, "r²SCAN": -3.01, "PBEsol": -3.14}, "principal_values_in_HSE06_MHz": [-9.7, -1.65, -1.59], "axis_of_b_in_HSE06": "0.22 0.96 0.17", "quadrupole_coupling_eQVzz/h_MHz": {"HSE06": 0.66, "DD-PBE0": 0.65, "r²SCAN": 0.67, "PBEsol": 0.65}, "η_in_HSE06": 0.9}, {"nucleus": "¹⁷O", "count": 2, "place_Å": "2.07 -3.44 0.80", "from_the_nearest_atom_with_the_most_spin_Å": 2.97, "neighbours": "3 Hf at 2.04 to 2.15 Å", "spin_on_each_atom": {"HSE06": 0.013, "DD-PBE0": 0.013, "r²SCAN": 0.015, "PBEsol": 0.017}, "spin_in_its_sphere_in_HSE06": {"p": 0.01}, "isotropic_a_MHz": {"HSE06": -2.33, "DD-PBE0": -2.25, "r²SCAN": -3.18, "PBEsol": -1.73}, "core's_part_of_a_in_HSE06_MHz": 1.62, "axial_b_MHz": {"HSE06": -2.11, "DD-PBE0": -2.14, "r²SCAN": -2.43, "PBEsol": -2.52}, "principal_values_in_HSE06_MHz": [-6.55, -0.26, -0.17], "axis_of_b_in_HSE06": "-0.63 0.78 0.05", "quadrupole_coupling_eQVzz/h_MHz": {"HSE06": -0.74, "DD-PBE0": -0.71, "r²SCAN": -0.6, "PBEsol": -0.57}, "η_in_HSE06": 0.67}, {"nucleus": "¹⁷O", "count": 2, "place_Å": "2.64 -0.87 1.83", "from_the_nearest_atom_with_the_most_spin_Å": 2.94, "neighbours": "3 Hf at 2.03 to 2.11 Å", "spin_on_each_atom": {"HSE06": 0.005, "DD-PBE0": 0.005, "r²SCAN": 0.006, "PBEsol": 0.007}, "spin_in_its_sphere_in_HSE06": {"p": 0.005}, "isotropic_a_MHz": {"HSE06": -2.72, "DD-PBE0": -2.67, "r²SCAN": -2.78, "PBEsol": -2.34}, "core's_part_of_a_in_HSE06_MHz": 0.76, "axial_b_MHz": {"HSE06": -1.12, "DD-PBE0": -1.14, "r²SCAN": -1.28, "PBEsol": -1.33}, "principal_values_in_HSE06_MHz": [-4.97, -1.69, -1.5], "axis_of_b_in_HSE06": "0.99 -0.15 0.07", "quadrupole_coupling_eQVzz/h_MHz": {"HSE06": -0.75, "DD-PBE0": -0.72, "r²SCAN": -0.61, "PBEsol": -0.56}, "η_in_HSE06": 0.74}, {"nucleus": "¹⁷O", "count": 2, "place_Å": "2.50 -4.31 -1.81", "from_the_nearest_atom_with_the_most_spin_Å": 4.29, "neighbours": "3 Hf at 2.04 to 2.12 Å", "spin_on_each_atom": {"HSE06": 0.004, "DD-PBE0": 0.004, "r²SCAN": 0.005, "PBEsol": 0.006}, "spin_in_its_sphere_in_HSE06": {"p": 0.003}, "isotropic_a_MHz": {"HSE06": -2.05, "DD-PBE0": -2.06, "r²SCAN": -2.34, "PBEsol": -2.16}, "core's_part_of_a_in_HSE06_MHz": 0.53, "axial_b_MHz": {"HSE06": -0.76, "DD-PBE0": -0.77, "r²SCAN": -0.91, "PBEsol": -0.98}, "principal_values_in_HSE06_MHz": [-3.57, -1.33, -1.25], "axis_of_b_in_HSE06": "-0.49 0.87 0.11", "quadrupole_coupling_eQVzz/h_MHz": {"HSE06": -0.82, "DD-PBE0": -0.8, "r²SCAN": -0.7, "PBEsol": -0.69}, "η_in_HSE06": 0.88}], "agreement_between_methods": {"about": "Each is against HSE06. The overlap is 1 − Σ|s − s′|/Σ(|s| + |s′|) over all atoms, and is 1 where their spins are the same. The counts and the mean are over the shells above that have a principal value of 5 MHz or more in HSE06, and the mean is of the changes' sizes, in the principal value whose axis lies nearest to that of HSE06's largest. DD-PBE0 has nearly HSE06's share of exact exchange in this host, so their agreement is little test.", "DD-PBE0": {"overlap_of_the_atoms'_spins": 0.99, "shells_with_the_same_sign_of_a": "6 of 6", "same_strongest_shell": true, "mean_change_in_the_largest_principal_value_percent": 1}, "r²SCAN": {"overlap_of_the_atoms'_spins": 0.97, "shells_with_the_same_sign_of_a": "6 of 6", "same_strongest_shell": true, "mean_change_in_the_largest_principal_value_percent": 15}, "PBEsol": {"overlap_of_the_atoms'_spins": 0.92, "shells_with_the_same_sign_of_a": "6 of 6", "same_strongest_shell": true, "mean_change_in_the_largest_principal_value_percent": 12}}, "host_crystal": {"space_group": "P2_1/c", "primitive_cell_Å": ["5.1136 0.0000 -0.0068", "0.0000 5.1816 0.0000", "-0.8647 0.0000 5.2237"], "supercell_matrix": [[-1, 2, -1], [1, 2, 1], [2, -1, -1]], "nearest_image_Å": 12.4}, "run_times": ["a rough start in PBEsol or PBEsol+U, an HSE06 relaxation, and the couplings in HSE06 and then in the three other methods, in VASP (144 atoms): 4,430 s on 16 vCPUs (Intel Xeon)."]}